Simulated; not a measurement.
{"formula": "Hf3NiAl2N", "space_group": "Fd-3m", "property": "optical response and colour of a metal", "method": {"name": "r²SCAN", "program": "dft", "known_error": "In our tests on 21 metals, its reflectance near 633 nm missed the measured one by 4 percentage points in the median, but by 19 to 28 in copper, TiN and AuAl₂, and in an earlier test by 38 in VN."}, "notes": ["The spectrum is that of independent particles, without local fields or spin–orbit coupling. The free electrons' damping isn't calculated, but taken as 0.1 eV. The transitions between bands are smeared by 0.1 eV, and their lifetimes, which would smooth peaks and dips, are left out.", "A reflectance is a flat surface's at normal incidence, and the colour is that of its mirror reflection in daylight. They and ε are means over polarisations. The film is free-standing and has that mean ε, and the sunlight is AM1.5G. The sphere is far smaller than the wavelength, and a value for a range is a mean over photon energy. The dip is the lowest clear local minimum from 390 to 750 nm, and its place is only rough.", "The lowest plasmon is taken as the first energy at which ε₁ rises through zero with an ε₂ under 2, or under 5 if that zero is sharp. The strongest peak of energy loss can lie far higher. Over 8 eV ε₁ often grazes zero, so the plasmon can be many eV wide, and another zero could have counted. Its energy hasn't been tested against measurement."], "structure": {"origin_choice": 2, "cell": {"a": 11.874}, "sites": [["Hf", "48f", 0.4356, 0.125, 0.125], ["Ni", "16c", 0, 0, 0], ["Al", "32e", 0.2049, 0.2049, 0.2049], ["N", "16d", 0.5, 0.5, 0.5]], "relaxed_in": "r²SCAN", "starting_structure": "a guess, made by putting other elements into another crystal's structure, and relaxing or resizing it with learned potentials"}, "values": {"unscreened_plasma_energy_of_free_electrons_eV": 1.61, "lowest_plasmon_eV": 17.35, "interband_onset_eV": null, "reflectance_percent": {"450 nm": 43, "550 nm": 45, "633 nm": 51, "650 nm": 51}, "permittivity_at_633_nm": {"ε1": 1.3, "ε2": 18}, "dip_in_reflectance": {"wavelength_nm": 400, "reflectance_percent": 36}, "interband_ε2": {"0.5 eV": 47, "0.75 eV": 41, "1 eV": 46, "1.25 eV": 38, "1.5 eV": 26, "2 eV": 18, "3 eV": 9.7, "5 eV": 8.2}, "colour_CIELAB": {"L*": 75, "a*": -1, "b*": 4, "C*": 4}, "sunlight_absorbed_by_an_opaque_piece_percent": 46, "daylight_through_a_10_nm_film_percent": 28, "absorption_of_a_small_sphere_in_water_um2_per_um3": {"400 to 700 nm": 17, "700 to 1350 nm": 4.9}, "mean_interband_ε2_from_800_to_2500_nm": 40}, "ground_state": {"method": "r²SCAN", "program": "dft", "energy_above_hull_meV_per_atom": 0, "magnetic_order": "none"}, "notes_on_the_results": {"notes": ["The mean ε₁ first rises through zero at 0.13 eV, but with an ε₂ of 138 that is too damped to count as a plasmon. The lowest zero that is sharp, or has little loss, is the plasmon at 17.35 eV.", "Up to 8 eV, the mean ε₂ of the transitions between bands has local peaks of 51 at 0.9 eV, 13 at 3.4 eV and 9.2 at 6.7 eV. It is already over 1 at 0.3 eV, the lowest energy that is looked at, so no onset is given. A clear window, in which it stays under 1 just above the plasmon, is looked for only where the plasmon lies under 5 eV.", "Between 0.5 and 5 eV, a small sphere of it in water absorbs with its most prominent peak at 2.76 eV, where its cross-section for each volume is 24 μm² per μm³ and ε is 0.47 + 11i. By 5 eV that cross-section has risen further, to 56. The sphere's plasmon needs ε₁ near −3.5 and a small ε₂."]}, "run_times": {"this_property": ["r²SCAN single point with independent-particle optics (28 atoms, 6×6×6 k-mesh, 422 bands, k·p interpolation between the k-points): 1.9 min on 16 vCPUs (Intel Xeon)."]}}